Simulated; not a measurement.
{"formula": "CsHSO4", "space_group": "P2_1/c", "property": "effective masses", "method": {"name": "r²SCAN without spin–orbit coupling or phonons, as the bare bands' conductivity masses, averaged over each edge's carriers at 300 K", "program": "The DFT code and BoltzTraP2 26.3.1", "known_error": "We have no test on bands as narrow as its holes', whose masses depend strongly on the functional, and whose real carriers often hop as small polarons, while in our tests the electrons' masses of 12 semiconductors were 8% off HSE06's."}, "notes": ["A carrier's mass is the harmonic mean over directions.", "The distance to the next band is the least at one k-point, among the states within 0.1 eV of the edge.", "A density-of-states mass gives the effective density of states at 300 K, and can lie under the conductivity mass where a band isn't parabolic.", "Values are capped at 50 mₑ. A heavier mass is only rough, and the interpolation's noise can make it far too light.", "Coordinates of k are in the reciprocal axes of the conventional cell.", "The remaining notes are on the crystal's structure and ground state.", "The gap in r²SCAN is typically 20 to 30% too narrow, by our tests."], "structure": {"cell": {"a": 7.634, "b": 8.083, "c": 7.823, "beta": 105.03}, "sites": [["Cs", "4e", 0.2147, 0.1255, 0.1867], ["H", "4e", 0.3562, 0.6486, 0.9892], ["S", "4e", 0.2486, 0.638, 0.2184], ["O", "4e", 0.098, 0.7406, 0.1237], ["O", "4e", 0.1956, 0.0055, 0.8041], ["O", "4e", 0.3408, 0.5616, 0.0767], ["O", "4e", 0.3922, 0.7368, 0.3374]], "relaxed_in": "r²SCAN", "starting_structure": "a calculated one from the Materials Project"}, "values": {"electron_mass_mₑ": 0.51, "electron_masses_by_direction_mₑ": {"at 4° from c": 0.47, "along b": 0.52, "at 4° from the normal to the bc plane": 0.53}, "electron_density_of_states_mass_mₑ": 0.5, "effective_density_of_conduction_states_at_300_K_per_cm3": 8.9e+18, "conduction_bottom_at": "Γ", "distance_to_the_next_conduction_band_eV": 1.42, "hole_mass_mₑ": "over 50", "hole_masses_by_direction_mₑ": {"at 20° from the normal to the bc plane": 32, "along b": "over 50", "at 20° from c": "over 50"}, "hole_density_of_states_mass_mₑ": 32, "effective_density_of_valence_states_at_300_K_per_cm3": 4.5e+21, "valence_top_at": "zone-boundary point k = (0.5, 0.5, −0.5)", "distance_to_the_next_valence_band_eV": 0.0}, "ground_state": {"method": "r²SCAN", "program": "dft", "energy_above_hull_meV_per_atom": 0, "magnetic_order": "none"}, "notes_on_the_results": {"notes": ["The valence band comes within 0.02 eV of its top at Γ too.", "Holes, whose edge lies at the zone-boundary point k = (0.5, 0.5, −0.5): 32.1 mₑ at 20° from the normal to the bc plane, 64 along b and 84 at 20° from c, with a harmonic mean of 51. Their band comes within 0.02 eV of that edge at Γ, where the gap counts as direct. Their density-of-states mass, with all bands and valleys, is 31.9 mₑ. Two bands meet at the edge, to within 5 meV."]}, "run_times": {"this_property": ["r²SCAN single point with band energies, 5 runs (28 atoms, 3×3×3 k-mesh): from 12 s (bands at 44 k-points) to 32 s (bands at 320 k-points) on 16 vCPUs (AMD EPYC), summing to 2.1 min.", "r²SCAN single point with band energies (28 atoms, 3×3×3 k-mesh, bands at 1 k-point): 14 s on 4 vCPUs (AMD EPYC).", "BoltzTraP2, band interpolation and Boltzmann transport (28 atoms, 9 bands, 274 irreducible k-points): 4 s on 4 vCPUs (AMD EPYC).", "Together these used 35 vCPU-minutes."]}}